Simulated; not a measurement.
{"formula": "NaCa2BiCl8", "space_group": "P2/m", "property": "orbital make-up of the electronic states", "method": {"name": "r²SCAN+rVV10, with Löwdin's projections of the states", "program": "our DFT code", "known_error": "In our tests on 61 crystals, our DFT code and VASP agreed within 0.05 eV on a centre and 1 point on a share nine times in ten, but another choice of orbitals often changes a share by 10 to 60% of itself, and typically moves a centre by 0.1 eV, or by 0.3 for an early metal's d and 0.7 for a metal's p."}, "notes": ["Our DFT code projects the states on free atoms' orbitals, made orthogonal by Löwdin's method, and our own script averages over energy, so counts and shares are approximate.", "A shell's centre is the mean energy of the middle 80% of its filled states, over all its element's atoms, and its marks are the means around their 10% and 90% points. Its count includes its share of the bonds, so a formally empty shell has one too.", "Energies are from the valence-band top, and states are counted down to −17 eV. A shell may have gaps between its marks, so its centre is a mean and needn't be a level. Weight in a distant band can pull a mark far out, and the centre too.", "The shares of the highest filled and the lowest empty state are means over any states that are degenerate with them. Those within 0.3 eV can differ, since a flatter band nearby can outweigh that state.", "The rest of the states lies in shells that aren't named, such as most elements' outer s, or in no orbital, as between the atoms. Most metals' empty p shells aren't projected on, so their neighbours' counts and shares take in part of that weight.", "The empty d shell of Ca is projected on for the shares, and not for the counts.", "The d shell of Ca is wide enough to take in part of the neighbours' states, so its weight in the filled states can be too high.", "These states are calculated without spin–orbit coupling, which would split Bi 6p.", "The remaining notes are on the crystal's structure and ground state.", "Without spin–orbit coupling, the gap in r²SCAN+rVV10 of a compound of Pb, Bi or Po can be far wider than the real one, as it is in PbTe and Bi₂Te₃.", "With spin–orbit coupling a gap in r²SCAN+rVV10 is usually too narrow, so it needn't be nearer the real one than the gap without."], "structure": {"cell": {"a": 6.156, "b": 8.268, "c": 6.482, "beta": 90.34}, "sites": [["Na", "1a", 0, 0, 0], ["Ca", "2l", 0.5, 0.2394, 0.5], ["Bi", "1b", 0, 0.5, 0], ["Cl", "2m", 0.2623, 0, 0.3394], ["Cl", "2n", 0.2581, 0.5, 0.3477], ["Cl", "4o", 0.2429, 0.2577, 0.843]], "relaxed_in": "r²SCAN+rVV10", "starting_structure": "a calculated one from the Alexandria database"}, "values": {"filled_shells": {"Bi 6s": {"electrons_per_atom": 2.0, "centre_eV": -8.77, "lower_mark_eV": -12.8, "upper_mark_eV": -1.3}, "Bi 6p": {"electrons_per_atom": 1.8, "centre_eV": null, "lower_mark_eV": null, "upper_mark_eV": -2.7}, "Cl 3p": {"electrons_per_atom": 5.7, "centre_eV": -1.45, "lower_mark_eV": -2.9, "upper_mark_eV": -0.5}}, "shares_within_0.3_eV_of_the_valence_band_top_percent": {"Cl 3p": 88, "Bi 6s": 9, "Ca 3d": 1, "the rest": 1}, "shares_within_0.3_eV_of_the_conduction_band_bottom_percent": {"Bi 6p": 63, "Cl 3p": 18, "Ca 3d": 8, "the rest": 11}, "shares_of_the_highest_filled_state_percent": {"Cl 3p": 85, "Bi 6s": 14, "the rest": 1}, "shares_of_the_lowest_empty_state_percent": {"Bi 6p": 64, "Cl 3p": 14, "Ca 3d": 10, "the rest": 12}}, "ground_state": {"method": "r²SCAN+rVV10", "program": "our DFT code", "energy_above_hull_meV_per_atom": 19, "magnetic_order": "none"}, "notes_on_the_results": {"notes": ["Part of Bi 6p lies far down, among the s bands, which pull its lower mark down to −13.9 eV, and can pull its centre too, which comes out at −4.62 eV, so neither is given as a value."]}, "run_times": {"this_property": ["Our DFT code, r²SCAN+rVV10 single point with density of states, 2 runs (12 atoms, 48 k-points, 567-point k-mesh for the density of states): 39 to 42 s each on 16 vCPUs (Intel Xeon).", "Of these, the runs added for the analysis of the shells (methods run: r²SCAN+rVV10) used 11 vCPU-minutes.", "Of these, the runs added for the analysis of the band edges (methods run: r²SCAN+rVV10) used 10 vCPU-minutes.", "A calculation may also rest on runs that weren't added for it."]}}